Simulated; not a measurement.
{"formula": "Sc2PdGe", "space_group": "P2_1/m", "property": "electric field gradients and quadrupole couplings", "method": {"name": "r²SCAN", "program": "our DFT code", "known_error": "In our tests on 74 crystals, 83 quadrupole couplings of various elements lay typically 10% from the measured ones, and within 25% four times in five, though small ones can be far off."}, "notes": ["The gradients are for atoms at rest. Vzz is the tensor's principal value of largest size. A coupling is the size of eQVzz/h, for the isotope's tabulated quadrupole moment Q (Stone, IAEA, INDC(NDS)-0833, 2021). A site's number counts its element's sites in the structure's order.", "The gradient at Pd is what is left of large parts that cancel. In our repeats of gradients over 0.3 × 10²¹ V/m² that passed our other checks, our DFT code's and VASP's sizes differed by over a quarter at 3 of 36 sites of Pd and 12 of 55 of Pt."], "caution": "Some of these results are doubtful; see the notes after them.", "values": {"sites": {"Sc1": {"Vzz_1e21_V_per_m2": 0.72, "asymmetry": 0.7, "Vzz_axis": "at 52° to its shortest bond (to Pd)", "isotope": "45Sc", "quadrupole_coupling_size_MHz": 3.84, "highest_NQR_line_MHz": 0.78}, "Sc2": {"Vzz_1e21_V_per_m2": -0.19, "asymmetry": 0.53, "Vzz_axis": "along b", "isotope": "45Sc", "quadrupole_coupling_size_MHz": 1.0, "highest_NQR_line_MHz": 0.208}, "Pd": {"Vzz_1e21_V_per_m2": 12.3, "asymmetry": 0.14, "isotope": "105Pd", "quadrupole_coupling_size_MHz": 197, "highest_NQR_line_MHz": 58.8}, "Ge": {"Vzz_1e21_V_per_m2": 4.42, "asymmetry": 0.33, "isotope": "73Ge", "quadrupole_coupling_size_MHz": 21.0, "highest_NQR_line_MHz": 3.46}}}, "structure": {"cell": {"a": 5.477, "b": 4.171, "c": 7.139, "beta": 110.16}, "sites": [["Sc", "2e", 0.2109, 0.25, 0.4381], ["Sc", "2e", 0.2222, 0.25, 0.916], ["Pd", "2e", 0.6489, 0.25, 0.2913], ["Ge", "2e", 0.6814, 0.25, 0.794]], "relaxed_in": "r²SCAN", "starting_structure": "a calculated one from the Alexandria database"}, "ground_state": {"method": "r²SCAN", "program": "our DFT code", "energy_above_hull_meV_per_atom": 14, "magnetic_order": "none"}, "notes_on_the_results": {"notes": ["At Pd and Ge, a coarser mesh of k-points may change the gradient by up to a quarter, or by 0.04 × 10²¹ V/m² where it is small."]}, "run_times": {"this_property": ["Our DFT code, r²SCAN single point with electric field gradients, 2 runs (8 atoms): 18 s (1,260 k-points) and 35 s (2,600 k-points) on 16 vCPUs (AMD EPYC)."]}}